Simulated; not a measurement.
{"formula": "NiPd14Ga", "space_group": "Amm2", "property": "relaxed structure and formation energy", "method": {"name": "r²SCAN", "program": "dft", "known_error": "On magnetic metals in our tests, it missed measured formation enthalpies by 0.08 eV per atom and volumes by 2% on average. Its competing phases and elements may have used any of our builds. Put on one zero, their energies agreed within 0.13 meV per atom in nine of ten, but about one magnetic run in fifty ended in another state."}, "notes": ["A learned potential took the relaxation's first steps, and DFT finished it. No distortion of lower symmetry was looked for, except any that an order of spins or orbitals brings, so the crystal may be unstable against one.", "The hull is built from a list of measured and predicted phases of these elements, in the same method. Most of those were relaxed by a learned potential and then loosely by DFT, which in a few left the potential's cell as it was.", "In our tests the cohesive energies of 22 transition metals missed by 0.4 eV per atom on average, and a compound carries its elements' errors in proportion.", "The states at the Fermi level are averaged over about 0.1 eV.", "A label such as Pd1 counts that element's sites, in the structure's order.", "Our list of phases has no other structure of this formula, so none was compared.", "r²SCAN can give a metal moments that are too large, or that the real one lacks, and can choose the wrong order."], "values": {"formation_energy_eV_per_atom": -0.102, "energy_above_hull_meV_per_atom": 36, "cohesive_energy_eV_per_atom": 4.16, "band_gap_eV": 0.0, "states_at_fermi_level_per_eV_per_atom": 1.08, "unenhanced_sommerfeld_coefficient_mJ_per_K2_per_mol_of_atoms": 2.55, "density_g_per_cm3": 11.43, "volume_Å3_per_atom": 14.7, "magnetic_order": "ferromagnetic", "kind_of_order_is_decided_in_this_method": true, "net_moment_μB_per_formula_unit": 4.52, "dimensions_of_bonding": 3, "is_polar": true, "nearest_neighbours_Å": {"Ni–Pd": 2.59, "Pd–Ga": 2.61, "Pd–Pd": 2.71}, "neighbours": {"Ni": "10 Pd at 2.59 to 2.85 Å and 2 Ga at 2.78 Å [anticuboctahedron]", "Pd1, Pd2 and Pd6": "12 Pd at 2.72 to 2.85 Å [anticuboctahedron]", "Pd3": "11 Pd at 2.71 to 2.78 Å and 1 Ga at 2.81 Å [cuboctahedron]", "Pd4": "11 Pd at 2.71 to 2.78 Å and 1 Ni at 2.85 Å [cuboctahedron]", "Pd5": "2 Ga at 2.66 and 2.81 Å, 8 Pd (4 at 2.71, 3 at 2.77 and 1 at 2.78 Å) and 2 Ni at 2.73 and 2.74 Å [anticuboctahedron]", "Pd7": "1 Ni at 2.59 Å, 1 Ga at 2.61 Å and 10 Pd at 2.72 to 2.85 Å [cuboctahedron]", "Ga": "10 Pd (4 at 2.61, 2 at 2.66 and 4 at 2.81 Å) and 2 Ni at 2.78 Å [anticuboctahedron]"}, "lowest_mixture_of_other_formulas": [{"formula": "Pd5Ga", "space_group": "Pnma", "share_of_atoms": 0.375, "formation_energy_eV_per_atom": -0.351, "structure_is_by_analogy": true}, {"formula": "Pd", "share_of_atoms": 0.375}, {"formula": "NiPd3", "space_group": "P4/mmm", "share_of_atoms": 0.25, "formation_energy_eV_per_atom": -0.023, "structure_is_by_analogy": true}], "energy_above_that_mixture_meV_per_atom": 36}, "structure": {"cell": {"a": 8.976, "b": 5.555, "c": 9.435}, "sites": [["Ni", "2a", 0, 0, 0], ["Pd", "2b", 0.5, 0, 0.1403], ["Pd", "2b", 0.5, 0, 0.6407], ["Pd", "4c", 0.2505, 0, 0.3124], ["Pd", "4c", 0.2503, 0, 0.8134], ["Pd", "4d", 0, 0.2505, 0.2494], ["Pd", "4e", 0.5, 0.2498, 0.3925], ["Pd", "8f", 0.2356, 0.2493, 0.5602], ["Ga", "2a", 0, 0, 0.4902]], "relaxed_in": "r²SCAN", "before_relaxation": {"source": "a calculated one from the Alexandria database", "space_group": "Amm2", "cell": {"a": 9.072, "b": 5.602, "c": 9.548}, "sites": [["Ni", "2a", 0, 0, 0], ["Pd", "2b", 0.5, 0, 0.1554], ["Pd", "2b", 0.5, 0, 0.6559], ["Pd", "4c", 0.2494, 0, 0.3273], ["Pd", "4c", 0.2486, 0, 0.8283], ["Pd", "4d", 0, 0.2499, 0.2558], ["Pd", "4e", 0.5, 0.25, 0.4071], ["Pd", "8f", 0.2383, 0.2496, 0.5751], ["Ga", "2a", 0, 0, 0.5003]]}}, "notes_on_the_results": {"notes": ["The formation energy is relative to ferromagnetic fcc Ni, fcc Pd (ferromagnetic in r²SCAN, unlike the real metal; the moments lower that metal by about 10 meV per Pd atom) and α-Ga."]}, "run_times": {"relaxation_and_ground_state": ["The learned potential PET-OMat, first guess at the structure, which DFT may not use (16 atoms): 9 s on 4 vCPUs (AMD EPYC).", "r²SCAN single point, 2 runs (16 atoms): 34 s (48 k-points, spin-polarised) and 35 s (180 k-points, light settings) on 4 vCPUs (Intel Xeon).", "r²SCAN single point, 12 runs (spin-polarised): from 30 s (16 atoms, 180 k-points, light settings) to 5.3 min (64 atoms, 60 k-points, light settings) on 16 vCPUs (Intel Xeon), summing to 31 min.", "r²SCAN relaxation, 2 runs (spin-polarised, 5 steps): 69 s (16 atoms, 180 k-points) and 7.3 min (32 atoms, 384 k-points) on 16 vCPUs (Intel Xeon).", "r²SCAN single point with band energies (16 atoms, 1,008 k-points, bands at 188 k-points, spin-polarised): 5.2 min on 16 vCPUs (Intel Xeon).", "Together these used 12 vCPU-hours."]}}